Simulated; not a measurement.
{"material": "amorphous In₆₂Sn₃₈ oxide", "family": "amorphous oxide semiconductors", "design": {"base": "Sn", "second": "In", "second_percent": 62, "third": null, "third_percent": 0, "fourth": null, "fourth_percent": 0}, "nominal_atomic_percent": {"In": 23.05, "O": 62.83, "Sn": 14.13}, "method": "The learned potential PET-MAD-S 1.6 cooled 6 melts of about 100 atoms (starting temperature 3500 to 4000 K) at 78 to 240 K/ps, with its pressure corrected to DFT's, to 45% of their starting temperature, and then to 300 K in a few ps. r²SCAN+rVV10 then relaxed each glass's atoms and volume at 0 K. Springs kept the hot anions from pairing. So fast a quench leaves more disorder than a real glass has, and the composition may really crystallise or unmix. VASP then calculated the cells in r²SCAN+rVV10 at one k-point, without spin. A cell counts as relaxed if no force is over 0.15 eV/Å. A learned potential proposes how the ions follow a strain or a field, and directions in which it slides are pinned. That can leave one cell's modulus a fifth too high. The moduli are Voigt's averages, an upper bound. Neighbours are counted within 1.32 times the cation's usual distance to its three nearest anions, and their means are over the cations. The mean bond length averages each kind of bond's median. The formation energy is from the elements' crystals and molecules, whose runs had their own cutoff and k-meshes, with no correction. The electrons' responses are plain r²SCAN's. ε∞ is from our DFT code, by perturbation theory on a 3×3×3 mesh, with the cells as VASP had relaxed them. The ions' part of κ is VASP's, with Born charges from a finite field at one k-point. The spectrum is VASP's, of independent electrons on a 3×3×3 mesh, with the empty bands raised by HSE06's shift. Tauc's line is fitted where α is 30,000 to 200,000 per cm, and no gap is given where it ends well below the cells' lowest transitions. The index is at 633 nm, from our DFT code's ε∞, with that spectrum's dispersion.", "check_against_measurements": {"summary": "Against measurements on dense films and bulk glasses of oxides and oxynitrides, this method's mean error, and its root-mean-square error in a change, were: density 1% low and 5% (45 cases); Young's modulus 18% low and 21% (29 cases); index 1% high and 3% (34 cases); dielectric constant κ 3% low and 37% (76 cases); Tauc gap 13% low and 23% (31 cases, and 1 with no value). Over amorphous materials of all sorts, they were 1% high and 2% for 50 bond lengths, and 1% high and 13% for 53 coordination numbers. No formation energy or thermal conductivity was compared. Those cases had ε∞ from VASP's finite field at one k-point, so the index and κ with our DFT code's ε∞ haven't been compared with measurements.", "properties": {"density": {"bar": "met", "least_change_taken_as_resolved": "12%"}, "Young's modulus": {"bar": "missed, with an error in a change of 21% (23% among films), against a bar of 11% and 64% for predicting no change", "least_change_taken_as_resolved": "26%"}, "refractive index": {"bar": "missed, with an error in a change of 4.1% among films, against a bar of 3.5% and 19% for predicting no change", "least_change_taken_as_resolved": "7%"}, "dielectric constant κ": {"bar": "missed, with an error in a change of 37% (45% among films), against a bar of 15% and 90% for predicting no change", "least_change_taken_as_resolved": "57%"}, "mean bond length": {"bar": "missed, with an error in a change of 2.7% among films, against a bar of 2% and 22% for predicting no change", "least_change_taken_as_resolved": "4%"}, "mean coordination number": {"bar": "missed, with an error in a change of 13% (15% among films), against a bar of 10% and 69% for predicting no change", "least_change_taken_as_resolved": "17%"}}}, "density_g_per_cm3": {"mean": 6.795, "standard_error": 0.047, "cells": 6}, "youngs_modulus_gpa": {"mean": 122.098, "standard_error": 3.744, "cells": 6}, "refractive_index": {"mean": 2.182, "standard_error": 0.007, "cells": 4}, "static_dielectric_constant": {"mean": 15.604, "standard_error": 0.24, "cells": 4}, "mean_coordination": {"mean": 5.739, "standard_error": 0.013, "cells": 6}, "mean_bond_length_angstrom": {"mean": 2.124, "standard_error": 0.001, "cells": 6}, "formation_energy_ev_per_atom": {"mean": -1.78, "standard_error": 0.006, "cells": 6}, "reuss_lower_bound_on_youngs_modulus_gpa": 114.204, "neighbours": {"In": {"O": {"number": 5.696, "median_distance_angstrom": 2.159}}, "O": {"In": {"number": 2.096, "median_distance_angstrom": 2.159}, "Sn": {"number": 1.301, "median_distance_angstrom": 2.066}}, "Sn": {"O": {"number": 5.81, "median_distance_angstrom": 2.066}}}, "notes_on_the_results": {"remarks": ["1 of the 6 melts showed Bragg peaks at first, and ended amorphous only when cooled again, faster.", "HSE06's highest filled and lowest empty levels at Γ, which may be a defect's, lie 1.97, 2.00, 2.11, 2.26 eV apart in the cells. It puts the six levels on each side of the gap 1.09 eV further apart, on average, than r²SCAN does.", "No Tauc gap is given, since the fitted line ends below the cells' lowest transitions.", "The cells' own indices are 2.161, 2.192, 2.188, 2.186, and those cells' mean density is 6.819 g/cm³."]}, "run_times": ["r²SCAN response to a field in our DFT code, 4 runs (97 to 102 atoms): 27 to 32 s each on one H100."]}